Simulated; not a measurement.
{"formula": "CoPtZnGa", "space_group": "F-43m", "property": "Bader charges", "method": {"name": "r²SCAN, with Bader's analysis of the density", "program": "our DFT code", "known_error": "In our tests on over 100 crystals, our DFT code's and VASP's mean charges of an element differed by 0.01 e in the median, and by about 0.3 e at most, in perchlorates, where our DFT code's match a calculation with all the electrons."}, "notes": ["A Bader charge is not an oxidation state: in a salt it's usually smaller, and in an alloy it also counts how the atoms share the space.", "Our own script averages the atoms' charges, and gives any maximum of the density on a bond between two like atoms of a non-metal or metalloid to those atoms.", "Electrons between the atoms, as in an electride, count as an atom's unless the density has a maximum there.", "The values leave out spin–orbit coupling.", "The remaining notes are on the crystal's structure and ground state.", "r²SCAN puts the magnetic metals Cr, Fe and Co too low in energy beside many of their compounds, so one that has been made can seem unstable, most of all where that element is among its competing phases.", "r²SCAN can give a metal moments that are too large, or that the real one lacks, and can choose the wrong order."], "caution": "The crystal's structure or ground state is in some doubt; see the notes after the results.", "structure": {"cell": {"a": 5.977}, "sites": [["Co", "4a", 0, 0, 0], ["Pt", "4b", 0.5, 0.5, 0.5], ["Zn", "4c", 0.25, 0.25, 0.25], ["Ga", "4d", 0.75, 0.75, 0.75]], "relaxed_in": "r²SCAN", "starting_structure": "a calculated one from the Open Quantum Materials Database"}, "values": {"mean_charges_e": {"Co": 0.14, "Pt": -1.22, "Zn": 0.49, "Ga": 0.59}, "mean_basin_volumes_Å3": {"Co": 11.8, "Pt": 19.6, "Zn": 10.5, "Ga": 11.4}}, "ground_state": {"method": "r²SCAN", "program": "our DFT code", "energy_above_hull_meV_per_atom": 30, "magnetic_order": "antiferromagnetic"}, "notes_on_the_results": {"notes": ["The remaining notes are on the crystal's structure and ground state.", "In its magnetic order, a distortion strains the crystal by up to 2.0%, which is averaged out in the structure that is given."]}, "run_times": {"this_property": ["Our DFT code, r²SCAN single point with Bader charges (16 atoms, 1,024 k-points, spin-polarised): 1.7 min on 16 vCPUs (AMD EPYC)."]}}